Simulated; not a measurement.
{"formula": "Ag3NbSe2S2", "space_group": "Cmm2", "property": "point defect", "of": {"defect": "Pm on Ag's site", "site": ["Ag", "4c", 0.25, 0.25, 0.4981]}, "method": {"name": "r²SCAN+rVV10 supercell at one k-point, searched from several starting structures in PBEsol, corrected for its size, and set against HSE06's band edges, with the 4f electrons of Pm held in the core, as many as Pm³⁺ has", "program": "VASP 6.6.1, with our DFT code for the band edges and the permittivity, and pydefect 0.10.1 for the correction", "known_error": "This sort of defect wasn't checked systematically, but donors' levels deeper than 0.1 eV were 0.4 eV from measured ones on average, and anion vacancies' 0.6 eV; any level at which the 4f shell of Pm gains or loses an electron is missing, and so is any charge that needs one; formation energies were 0.5 eV off for Schottky and Frenkel pairs, nearly all in halides, and a like calculation of neutral oxygen vacancies was 0.8 eV off."}, "notes": ["Charges from +2 to −2 were calculated, in a supercell of 48 atoms whose images lie 10.7 Å apart. There, at one mean-value k-point, away from Γ, VASP relaxed 22 defect structures with PBEsol, and then, with r²SCAN+rVV10, the best at each charge that the defect held. A relaxation stops, often at its first step in the second functional, once it is predicted to gain under 4 meV more in the first or 8 meV in the second, and that gain is counted. One that runs out of steps may have up to 50 meV left. The size correction (after Kumagai and Oba) uses a static permittivity of 5.5 to 5.7 by axis. Of two sites it is on the one that is lowest at a charge of +2, by 0.35 eV in PBEsol. Its other charges were started only there, and on another site its levels may differ.", "The 4f electrons of Pm are held in the core, so any band edge, level or trapping that they would bring is left out.", "Each charge's spin was chosen at a k-point that splits degenerate levels, and in PBEsol unless another came close there, so a higher one may be the true one. Only the nearest neighbours are listed, so longer bonds may be left out.", "The remaining notes are on the crystal's structure and ground state.", "r²SCAN+rVV10 puts Cu's and Ag's filled d levels too high, so such a compound's gap is typically 0.6 to 1.1 eV too narrow, and can close."], "caution": "Some of these results are doubtful; see the notes after them.", "structure": {"cell": {"a": 8.347, "b": 8.773, "c": 6.051}, "sites": [["Ag", "2a", 0, 0, 0], ["Ag", "4c", 0.25, 0.25, 0.4981], ["Nb", "2a", 0, 0, 0.4995], ["Se", "4d", 0.2452, 0, 0.7348], ["S", "4e", 0, 0.2163, 0.2748]], "relaxed_in": "r²SCAN+rVV10", "starting_structure": "a calculated one from the Open Quantum Materials Database"}, "values": {"host_band_gap_eV": 2.28, "stable_charges": [2, 1, 0], "further_charges_may_be_stable": true, "transition_levels": [{"charges": "+2/+1", "above_valence_band_eV": 0.54, "below_conduction_band_eV": 1.74}, {"charges": "+1/0", "above_valence_band_eV": 1.27, "below_conduction_band_eV": 1.02}], "formation_energy_with_fermi_level_at_valence_band_top_eV": {"+2": 1.74, "+1": 2.28, "0": 3.54}, "formation_energy_with_fermi_level_in_mid_gap_eV": 3.42, "growth_for_these_energies": {"favours_the_defect": "most", "chemical_potentials_from_elements_at_0_K_eV": {"Pm": -5.63, "Ag": -0.16}, "in_equilibrium_with": ["the phases into which the crystal would decompose, in its place", "solid AgSe₂ (structure by analogy)", "solid Ag₂Se from the Materials Project", "solid AgNb₃S₆ (structure by analogy)", "solid NbSe₃ from the Materials Project", "solid PmSeS (structure by analogy)"]}, "unpaired_electrons_outside_4f_shells": {"+2": 0, "+1": 1, "0": 2}, "capture_of_a_carrier": {"charge_before": 0, "captures": "hole", "zero_phonon_line_eV": 1.27, "relaxation_energy_eV": 0.45, "mean_phonon_energy_meV": 12, "huang_rhys_factor": null, "classical_barrier_to_nonradiative_capture_eV": 0.37, "emission_peak_if_radiative_eV": 0.81, "emission_width_at_300_K_eV": 0.36}}, "ground_state": {"method": "r²SCAN+rVV10", "program": "our DFT code", "energy_above_hull_meV_per_atom": 60, "magnetic_order": "none"}, "notes_on_the_results": {"notes": ["Aligned by the mean electrostatic potential, HSE06's valence-band top lies 0.34 eV below r²SCAN+rVV10's, and its conduction-band bottom 0.30 eV above r²SCAN+rVV10's, whose gap is 1.64 eV with the supercell's settings. Unless it is said below, a deep level stays put while those edges move, so its depth changes by that edge's shift.", "At a charge of +2, it has 2 S at 2.82 to 3.02 Å, 3 Se at 2.85 to 3.30 Å, 1 Ag at 3.34 Å and 1 Nb at 3.42 Å, where Ag had 2 S at 2.50 Å, 2 Se at 2.62 Å and 2 Nb at 3.03 Å (of which 1 Nb is now 3.78 Å away), and lies 1.7 Å off the site, and one S atom has moved 1.0 Å towards the defect's site. At a charge of +1, with one unpaired electron and 68% of the atoms' spin on one Nb, it has 2 S at 2.67 to 2.85 Å and 2 Se at 2.80 to 2.89 Å, where Ag had 2 S at 2.50 Å, 2 Se at 2.62 Å and 2 Nb at 3.03 Å (of which 2 Nb are now 3.26 to 3.66 Å away), and lies 1.1 Å off the site, and one Se atom has moved 0.8 Å away from the defect's site. At a charge of 0, with two unpaired electrons and 94% of the atoms' spin on two Nb and one Pm, it has 2 S at 2.67 Å and 2 Se at 2.82 Å, where Ag had 2 S at 2.50 Å, 2 Se at 2.62 Å and 2 Nb at 3.03 Å (of which 2 Nb are now 3.32 Å away). At a charge of −1, with one unpaired electron and 72% of the atoms' spin on two Nb, it has 2 S at 2.67 Å, 2 Se at 2.82 Å and 1 Nb at 3.25 Å, where Ag had 2 S at 2.50 Å, 2 Se at 2.62 Å and 2 Nb at 3.03 Å (of which 1 Nb is now 3.26 Å away).", "These energies put the crystal 60 meV per atom above its competing phases of other formulas, so it is taken as level with them, which narrows the chemical potentials' range or fixes them.", "At a charge of 0 the defect can capture a hole from the valence-band top, which frees 1.27 eV. The atoms then move, by 17.1 amu^½ Å in mass-weighted distance, and give 0.45 eV to phonons, so the emission peaks at 0.81 eV. Of that relaxation, 0.04 eV is the correction for the cell's size, mostly for the ions' polarisation beyond it. The motion and its forces are only those within the cell. By the forces that set off that motion, the phonons' mean energy is 12 meV, and so the Huang–Rhys factor is 37. That makes the band 0.17 eV wide at half its height in the cold, and 0.36 eV at 300 K. The two states' parabolas cross 0.37 eV up, which is the classical barrier to capture without light. Any error in HSE06's gap passes into these energies. Stiff modes rule the phonons' mean energy, and far softer ones the atoms' motion, so that Huang–Rhys factor can't be trusted. This isn't the light of a transition within Pm's own d or f shells, which wasn't calculated. In our tests in GaN, this method's emission peaks were 0.15 to 0.9 eV too low.", "The energy at a charge of −1 turns on whether one of its orbitals shifts with a band edge from r²SCAN to HSE06, so neither that nor its levels are settled. Whether a charge more negative than 0 is stable isn't known, since that turns on an energy that this method can't give.", "These numbers aren't settled, and are only for information. With the Fermi level at the valence-band top, the formation energy came out at 5.67 eV at a charge of −1 and 8.95 eV at −2. Counted from the valence-band top, the runs put the level (0/−1) at 2.13 eV.", "No growth is in equilibrium with so unstable a crystal. Its own atoms' chemical potentials are on average 0.06 eV higher than those that are used, and one element's may be many times that, which would shift the formation energies, but not the levels."]}, "run_times": {"this_property": ["Our DFT code, r²SCAN single point, 2 runs (8 atoms): 8 s (48 k-points) and 15 s (180 k-points) on 4 vCPUs (AMD EPYC).", "Our DFT code, r²SCAN single point with band energies, 3 runs (8 atoms, 48 k-points): from 15 s (bands at 7 k-points) to 20 s (bands at 70 k-points) on 4 vCPUs (AMD EPYC), summing to 52 s.", "Our DFT code, HSE06 single point with band energies (8 atoms, 54 k-points, bands at 4 k-points): 70 s on 16 vCPUs (AMD EPYC).", "Our DFT code, r²SCAN single point with band energies (8 atoms, 108 k-points, bands at 4 k-points): 11 s on 4 vCPUs (AMD EPYC).", "Our DFT code, r²SCAN DFPT Γ-point phonons, permittivity and Born charges with their ground state (8 atoms, 105 k-points, further k-points of its own for the field's response): 35 s on 16 vCPUs (AMD EPYC).", "pydefect, finite-size charge corrections, 21 runs: 2 s each on 4 vCPUs, summing to 42 s.", "Its runs, timed or not, include those on the perfect crystal, and any on an element, but not those behind its hull of competing phases."]}}